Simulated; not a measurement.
{"formula": "NaYSiO4", "space_group": "Pnma", "property": "band gap under pressure", "method": {"name": "r²SCAN, from cells of slightly less and more volume with the shape and atoms relaxed, at 0 K", "program": "dft", "known_error": "In our tests of r²SCAN on nine mostly stiff crystals without moments, the gap's dE/d ln V was on average 1.0 eV from the measured one and its dE/dP 7 meV per GPa, though a soft crystal's error per GPa can be many times that."}, "notes": ["The remaining notes are on the crystal's structure and ground state.", "The gap in r²SCAN is typically 20 to 30% too narrow, by our tests."], "caution": "The crystal's structure or ground state is in some doubt; see the notes after the results.", "values": {"gap_slope_with_pressure_meV_per_GPa": 44.8, "gap_slope_with_log_volume_eV": -4.67, "least_direct_gap_slope_with_log_volume_eV": -5.2, "hydrostatic_bulk_modulus_GPa": 104}, "structure": {"cell": {"a": 11.157, "b": 6.413, "c": 5.125}, "sites": [["Na", "4a", 0, 0, 0], ["Y", "4c", 0.2197, 0.25, 0.499], ["Si", "4c", 0.401, 0.25, 0.9367], ["O", "4c", 0.038, 0.25, 0.6698], ["O", "4c", 0.388, 0.25, 0.2498], ["O", "8d", 0.1704, 0.552, 0.2971]], "relaxed_in": "r²SCAN", "starting_structure": "a measured one from the Crystallography Open Database"}, "ground_state": {"method": "r²SCAN", "program": "dft", "energy_above_hull_meV_per_atom": 0, "band_gap_eV": 4.98, "magnetic_order": "none"}, "notes_on_the_results": {"notes": ["With 2% less and more volume (steps of 0.02 in ln V), and the shape and atoms relaxed, the pressure changes by +2.17 and −1.99 GPa, which is a bulk modulus of 104 GPa. Each 1% of volume changes a by 0.29%, b by 0.36% and c by 0.35%.", "The r²SCAN gap changes by +93 meV when squeezed and by −94 meV when stretched, so dE/d ln V is −4.67 eV and dE/dP is 44.8 meV per GPa.", "The least direct gap changes by +104 meV when squeezed and by −104 meV when stretched, so its dE/d ln V is −5.20 eV and its dE/dP is 49.9 meV per GPa.", "The remaining notes are on the crystal's structure and ground state.", "The crystal's relaxation began in space group Pna2_1 with 28 atoms in the primitive cell, and ended within 0.03 Å of the higher symmetry of space group Pnma.", "Learned potentials relaxed some other structures of this formula and put them higher, and DFT didn't calculate them, so one may still be lower."]}, "run_times": {"this_property": ["r²SCAN relaxation in a fixed cell, 6 runs (28 atoms, 108 k-points): from 17 s (1 step) to 37 s (5 steps) on 16 vCPUs (AMD EPYC), summing to 2.8 min.", "r²SCAN single point with band energies, 3 runs (28 atoms, 24 k-points): from 10 s to 14 s (both of those: bands at 29 k-points) on 16 vCPUs (AMD EPYC), summing to 36 s.", "Together these used 54 vCPU-minutes."]}}